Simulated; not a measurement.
{"formula": "Sr2Pd3Au", "space_group": "R-3m", "property": "relaxed structure and formation energy", "method": {"name": "r²SCAN", "program": "dft", "known_error": "On alloys and other crystals with few anions or none in our tests, it missed measured formation enthalpies by 0.05 eV per atom and volumes by 1.5% on average. Its competing phases and elements may have used any of our builds. Put on one zero, their energies agreed within 0.13 meV per atom in nine of ten, but about one magnetic run in fifty ended in another state."}, "notes": ["A learned potential took the relaxation's first steps, and DFT finished it. No distortion of lower symmetry was looked for, except any that an order of spins or orbitals brings, so the crystal may be unstable against one.", "The values with spin–orbit coupling rest on a further run, with no atom moved. All the others leave it out.", "The hull is built from a list of measured and predicted phases of these elements, in the same method. Most of those were relaxed by a learned potential and then loosely by DFT, which in a few left the potential's cell as it was.", "In our tests the cohesive energies of 22 transition metals missed by 0.4 eV per atom on average, and a compound carries its elements' errors in proportion.", "The states at the Fermi level are averaged over about 0.1 eV.", "The formation energy is relative to fcc Sr (ferromagnetic in r²SCAN, unlike the real metal; the moments lower that metal by about 8 meV per Sr atom), fcc Pd (ferromagnetic in r²SCAN, unlike the real metal; the moments lower that metal by about 10 meV per Pd atom) and fcc Au.", "Our list of phases has no other structure of this formula, so none was compared."], "values": {"formation_energy_eV_per_atom": -0.699, "energy_above_hull_meV_per_atom": 0, "cohesive_energy_eV_per_atom": 3.92, "band_gap_eV": 0.0, "states_at_fermi_level_per_eV_per_atom": 0.4, "unenhanced_sommerfeld_coefficient_mJ_per_K2_per_mol_of_atoms": 0.93, "density_g_per_cm3": 9.19, "volume_Å3_per_atom": 20.82, "magnetic_order": "none", "formation_energy_with_spin_orbit_eV_per_atom": -0.702, "band_gap_with_spin_orbit_eV": 0.0, "states_at_fermi_level_with_spin_orbit_per_eV_per_atom": 0.42, "dimensions_of_bonding": 3, "is_polar": false, "nearest_neighbours_Å": {"Pd–Au": 2.79, "Sr–Pd": 3.27}, "neighbours": {"Sr": "9 Pd (3 at 3.27 and 6 at 3.29 Å), 3 Au at 3.31 Å and 4 Sr (1 at 3.39 and 3 at 3.45 Å)", "Pd": "2 Au at 2.79 Å, 4 Pd at 2.82 Å and 6 Sr (2 at 3.27 and 4 at 3.29 Å) [icosahedron]", "Au": "6 Pd at 2.79 Å and 6 Sr at 3.31 Å [icosahedron]"}, "lowest_mixture_of_other_formulas": [{"formula": "SrPd2", "space_group": "Fd-3m", "share_of_atoms": 0.75, "formation_energy_eV_per_atom": -0.661, "structure_is_from": "the Materials Project"}, {"formula": "SrAu2", "space_group": "Imma", "share_of_atoms": 0.25, "formation_energy_eV_per_atom": -0.793, "structure_is_from": "the Materials Project"}], "energy_above_that_mixture_meV_per_atom": -5}, "structure": {"cell": {"a": 5.645, "c": 13.58}, "sites": [["Sr", "6c", 0, 0, 0.3751], ["Pd", "9d", 0.5, 0, 0.5], ["Au", "3a", 0, 0, 0]], "relaxed_in": "r²SCAN", "before_relaxation": {"source": "a calculated one from the Alexandria database", "space_group": "R-3m", "cell": {"a": 5.696, "c": 13.729}, "sites": [["Sr", "6c", 0, 0, 0.3753], ["Pd", "9d", 0.5, 0, 0.5], ["Au", "3a", 0, 0, 0]]}}, "notes_on_the_results": {"notes": ["The relaxed crystal is itself among the listed phases, one from Alexandria.", "No lower state came from starting with parallel spins."]}, "run_times": {"relaxation_and_ground_state": ["The learned potential PET-MAD, first guess at the structure, which DFT may not use (6 atoms): 17 s on 4 vCPUs (AMD EPYC).", "r²SCAN single point, 5 runs (6 atoms): from 4 s (7×7×7 k-mesh, light settings) to 12 s (7×7×7 k-mesh, spin-polarised, light settings) on 4 vCPUs (AMD EPYC), summing to 39 s.", "r²SCAN relaxation (6 atoms, 7×7×7 k-mesh, 4 steps): 14 s on 4 vCPUs (AMD EPYC).", "r²SCAN relaxation (6 atoms, 9×9×9 k-mesh, 4 steps): 9 s on 16 vCPUs (AMD EPYC).", "r²SCAN single point with band energies (6 atoms, 7×7×7 k-mesh, bands at 189 k-points): 11 s on 4 vCPUs (AMD EPYC).", "r²SCAN single point with density of states (6 atoms, 175 k-points, 1,400-point k-mesh for the density of states): 14 s on 4 vCPUs (AMD EPYC).", "r²SCAN+SOC single point with density of states (6 atoms, 175 k-points, 1,400-point k-mesh for the density of states): 15 s on 16 vCPUs (AMD EPYC).", "Together these used 13 vCPU-minutes."]}}